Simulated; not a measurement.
{"formula": "Ba3Pt2Zn2As4", "space_group": "P-3m1", "property": "optical response and colour of a metal", "method": {"name": "r²SCAN+rVV10", "program": "dft", "known_error": "In our tests on 21 metals, its reflectance near 633 nm missed the measured one by 4 percentage points in the median, but by 19 to 28 in copper, TiN and AuAl₂, and in an earlier test by 38 in VN."}, "notes": ["The spectrum is that of independent particles, without local fields or spin–orbit coupling. The free electrons' damping isn't calculated, but taken as 0.1 eV. The transitions between bands are smeared by 0.1 eV, and their lifetimes, which would smooth peaks and dips, are left out.", "A reflectance is a flat surface's at normal incidence, and the colour is that of its mirror reflection in daylight. They and ε are means over polarisations. The film is free-standing and has that mean ε, and the sunlight is AM1.5G. The sphere is far smaller than the wavelength, and a value for a range is a mean over photon energy. The dip is the lowest clear local minimum from 390 to 750 nm, and its place is only rough.", "The lowest plasmon is taken as the first energy at which ε₁ rises through zero with an ε₂ under 2, or under 5 if that zero is sharp. The strongest peak of energy loss can lie far higher. Over 8 eV ε₁ often grazes zero, so the plasmon can be many eV wide, and another zero could have counted. Its energy hasn't been tested against measurement."], "values": {"unscreened_plasma_energy_of_free_electrons_eV": 3.27, "least_unscreened_plasma_energy_over_polarisations_eV": 0.26, "polarisation_of_plasmon_and_onset": "across c", "lowest_plasmon_eV": 11.91, "interband_onset_eV": null, "reflectance_percent": {"450 nm": 31, "550 nm": 34, "633 nm": 39, "650 nm": 39}, "permittivity_at_633_nm": {"ε1": 5.0, "ε2": 7.9}, "dip_in_reflectance": {"wavelength_nm": 410, "reflectance_percent": 29}, "interband_ε2": {"0.5 eV": 0.71, "0.75 eV": 2.6, "1 eV": 4.8, "1.25 eV": 11, "1.5 eV": 13, "2 eV": 7.5, "3 eV": 6.4, "5 eV": 8.9}, "colour_CIELAB": {"L*": 65, "a*": 3, "b*": 5, "C*": 6}, "sunlight_absorbed_by_an_opaque_piece_percent": 60, "daylight_through_a_10_nm_film_percent": 47, "width_of_hyperbolic_range_eV": 0.41, "absorption_of_a_small_sphere_in_water_um2_per_um3": {"400 to 700 nm": 15, "700 to 1350 nm": 5.7}, "mean_interband_ε2_from_800_to_2500_nm": 6.7}, "structure": {"cell": {"a": 4.292, "c": 17.128}, "sites": [["Ba", "1a", 0, 0, 0], ["Ba", "2c", 0, 0, 0.28], ["Pt", "2d", "1/3", "2/3", 0.1397], ["Zn", "2d", "1/3", "2/3", 0.555], ["As", "2d", "1/3", "2/3", 0.405], ["As", "2d", "1/3", "2/3", 0.8593]], "relaxed_in": "r²SCAN+rVV10", "starting_structure": "a calculated one, made by putting other elements into a structure from the Materials Project or the Crystallography Open Database and relaxing it with the learned potential PET-OMat"}, "ground_state": {"method": "r²SCAN+rVV10", "program": "dft", "energy_above_hull_meV_per_atom": 39, "magnetic_order": "none"}, "notes_on_the_results": {"notes": ["The free electrons' plasma energy is 3.27 eV (4.0 across c and 0.3 along c). The plasmon is given for light polarised across c, where the crystal conducts best. That polarisation's ε₁ first rises through zero at 0.89 eV, but with an ε₂ of 7.8 that is too damped to count as a plasmon. The lowest zero that is sharp, or has little loss, is the plasmon at 11.91 eV.", "Up to 8 eV, the mean ε₂ of the transitions between bands has local peaks of 13 at 1.4 eV and 10 at 4.4 eV. For light polarised across c, the ε₂ of the transitions between bands is already over 1 at 0.3 eV, the lowest energy that is looked at, so no onset is given. A clear window, in which it stays under 1 just above the plasmon, is looked for only where the plasmon lies under 5 eV.", "At 633 nm, depending on the polarisation, it reflects 40% across c and 36% along c, a contrast of 5 points by the unrounded values.", "Between 0.5 and 5 eV, a small sphere of it in water absorbs with its most prominent peak at 0.82 eV, where its cross-section for each volume is 8.1 μm² per μm³ and ε is −3.4 + 7.4i for the polarisation that absorbs most. By 5 eV that cross-section has risen further, to 47. The sphere's plasmon needs ε₁ near −3.5 and a small ε₂.", "From 0.35 eV to 0.76 eV the crystal is hyperbolic: ε₁ is negative for one polarisation and positive for another, and in both larger in size than ε₂. The loss matters least at 0.48 eV, where ε is −50 + 15i across c and 8.8 + 0.42i along c. Its lower end is set by the positive ε₁, and just beyond it ε is 4.6 + 4.7i along c. Its upper end is set by the negative ε₁, and just beyond it ε is −6.7 + 7.1i across c."]}, "run_times": {"this_property": ["r²SCAN+rVV10 single point with independent-particle optics (11 atoms, 300 k-points, 177 bands, k·p interpolation between the k-points): 3.3 min on 4 vCPUs (Intel Xeon)."]}}